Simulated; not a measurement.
{"material": "amorphous SiO₂/largely crystalline HfO₂ with an oxide layer of 50% Pr and 50% Ti, at 3.6×10¹⁴ cations/cm²", "family": "thinner and thicker dipole layers between amorphous silica and largely crystalline hafnia", "design": {"dopant": "Pr", "codopant": "Ti", "share": 50, "cations": 4}, "added_cations_1e14_per_cm2": {"Pr": 1.81, "Ti": 1.81}, "method": "Learned potentials made this structure. NEP89 quenched the two films, and PET-MAD relaxed them, and then, with every mass set to 25 u, melted the middle of the stack at 5000 K, held it at 3200 K for 4.5 ps, cooled it to 1400 K in 9 ps and then to 100 K, and relaxed it. r²SCAN in our DFT code at 500 eV (PAW, Γ point, dipole correction) then relaxed it for up to 12 steps, towards 0.12 eV/Å. Atoms tagged 0 stayed where the potentials put them, and those tagged 2 moved as one body. The undoped stacks' and crystalline oxides' values were calculated beforehand in our DFT code, with the same PAW files. A threshold shift is the vacuum step of a blank, which is the same stack with a layer of HfO₂, less this stack's. The learned potential is poor for open 4f shells, so it melted La in place of Pr, and only the DFT relaxation tells the two apart. There Pr is trivalent, with its 4f electrons held in the core, so their levels are left out of the gap. The blank's layer has as many cations as this one. What HSE06 adds to the blank is taken from a blank with eight. No cell was tested for whether bonds still join the silica to the hafnia.", "check_against_measurements": "At this dose the method failed its check. With La, Al and Y, mean shifts from the blank were 0.165 V off, where predicting no shift gives 0.166, though the three came out in the measured order. From the stack with no layer, which wasn't the check's zero, they were 0.05 V off. The measured values were interpolated or scaled from other doses, and the other elements and quantities are unchecked at this one. No measured shift was compared for Pr. Measured with Ti alone, in other stacks: about +0.25 V for 1 nm of its oxide (Maeng et al., Applied Physics Letters 96, 082905, 2010).", "limits": "There is no silicon channel, gate metal or fixed charge, and the layer was put at the interface by hand. The potentials have no explicit long-range electrostatics. PET-MAD's energies favour large dipoles more than r²SCAN's do, so it probably exaggerates differences between layers. The slab's free faces can set its gap. The melt's height is fixed by an assumed volume for each oxide, which the added thickness mostly repeats.", "note": "This is one small glass. Its step scatters from glass to glass by 0.6 to 1.2 V, depending on the layer, so only the mean of many is a prediction. A state's shares are as our DFT code divides it among the atoms, and another division would give other shares.", "caution": "Some of these results are doubtful; see the notes after them.", "zero_of_the_shifts": "The blank only adds HfO₂ to HfO₂, which should shift nothing, yet its vacuum step lies 0.21 ± 0.05 V from that of the stack with no layer, for an unknown cause. So the zero of these shifts is unsure by about that much, and those from the blank were mostly more negative than the measured ones.", "threshold_shift_of_all_cells_V": {"mean": -0.266, "standard_error": 0.067, "cells": 128, "mean_from_the_stack_with_no_layer": -0.053}, "r2SCAN": {"vacuum_step_hafnia_less_silica_eV": -0.666, "slab_gap_eV": 3.992, "highest_filled_state_shares": {"O": 0.95, "Si": 0.0, "Hf": 0.05, "Pr": 0.0, "Ti": 0.0}, "lowest_empty_state_shares": {"O": 0.21, "Si": 0.0, "Hf": 0.04, "Pr": 0.01, "Ti": 0.73}, "threshold_shift_V": -1.209, "largest_force_left_eV_per_angstrom": 0.105, "dopants": {"Pr": {"effective_coordination_number": 4.51, "oxygen_bond_angstrom": 2.322, "share_of_its_oxygens_on_Si": 0.62, "share_of_its_oxygens_on_Hf": 0.38}, "Ti": {"effective_coordination_number": 3.67, "oxygen_bond_angstrom": 1.815, "share_of_its_oxygens_on_Si": 0.38, "share_of_its_oxygens_on_Hf": 0.62}}, "Si_O_Si_bridges": 43, "oxygens_on_one_Si": 10, "O_O_bonds": 0}, "structure_from_the_learned_potentials": {"cell_angstrom": [10.5, 10.5, 28.0], "elements": "O Si Si Si O O O Si O O O Si Si O Si O Si Si Si O Si O O Si O O O Si Si O O O O O Si O O Si O O Si O O O O Si O O Si O O O O Si O Si O O O Si Si O O Si O O O O O O O O Hf O O Hf O O O O Hf O O Hf Hf O Hf O O O Hf O Hf O O O O O Hf O Hf O O O Hf O O Hf O O Hf Hf O O Hf O O O O Hf Hf O O O O Hf O Hf O O Hf O O O Hf O O O Hf O Hf O O Hf O O O Pr O Pr O O O Ti Ti", "tags": "11100011111001000110111001011001110001011000001100101011000001110010000121212211121221122211111221212111221211112122221122111122221211222222112111111111111", "positions_angstrom": [[6.536, 3.02, 14.312], [4.17, 3.955, 11.642], [6.384, 7.416, 9.284], [1.159, 3.825, 6.104], [6.919, 7.622, 6.119], [6.469, 1.469, 6.341], [9.989, 4.221, 10.056], [8.764, 3.618, 10.96], [9.708, 0.288, 13.176], [7.678, 0.56, 11.361], [4.124, 10.063, 11.463], [8.874, 3.632, 6.429], [10.361, 4.846, 8.604], [4.659, 2.635, 12.494], [3.841, 4.795, 5.908], [1.033, 4.197, 7.69], [7.846, 0.888, 7.018], [7.16, 1.27, 9.977], [4.746, 10.007, 9.969], [4.77, 3.497, 5.508], [6.816, 5.754, 11.857], [9.959, 0.703, 10.376], [3.367, 6.496, 13.963], [8.081, 8.376, 7.003], [1.217, 0.791, 8.34], [8.051, 4.717, 11.896], [1.856, 8.238, 7.521], [7.734, 3.522, 15.272], [0.575, 10.435, 9.541], [8.982, 2.022, 6.722], [10.392, 9.069, 8.973], [5.322, 5.074, 11.82], [5.51, 8.56, 10.056], [7.055, 0.07, 16.94], [2.26, 1.358, 7.238], [3.602, 4.779, 7.507], [3.718, 9.927, 8.731], [9.217, 0.94, 11.796], [2.317, 4.683, 5.315], [7.598, 2.841, 10.094], [4.942, 2.757, 14.111], [7.567, 8.204, 8.563], [1.594, 2.268, 6.089], [10.159, 4.002, 5.478], [4.715, 6.122, 5.586], [6.066, 3.047, 6.392], [2.812, 4.455, 12.419], [5.594, 0.874, 9.846], [0.318, 7.854, 7.997], [0.245, 6.421, 8.77], [2.41, 8.339, 12.276], [8.157, 9.908, 6.462], [9.141, 3.02, 14.722], [4.162, 3.597, 8.449], [9.387, 2.547, 11.993], [2.948, 4.957, 14.007], [7.372, 3.883, 5.867], [3.384, 2.216, 8.05], [7.768, 0.681, 8.604], [3.17, 9.232, 7.355], [5.41, 7.195, 6.596], [3.965, 3.778, 10.044], [6.958, 6.425, 10.378], [2.554, 9.902, 11.949], [5.585, 6.609, 8.111], [2.811, 0.039, 6.461], [1.718, 10.217, 10.631], [9.612, 7.793, 6.876], [8.996, 4.578, 7.752], [4.389, 8.449, 6.664], [5.712, 3.369, 7.963], [6.748, 6.78, 13.057], [4.287, 10.464, 22.256], [9.643, 0.816, 16.344], [5.759, 10.465, 20.871], [3.254, 10.422, 18.648], [2.994, 8.721, 22.628], [8.279, 6.963, 20.677], [7.063, 1.758, 18.971], [7.036, 8.94, 18.952], [0.713, 1.876, 17.371], [8.282, 3.464, 20.678], [1.295, 9.108, 15.247], [4.287, 3.464, 22.259], [6.871, 5.217, 21.163], [4.415, 8.715, 18.809], [1.077, 5.163, 16.918], [5.754, 6.965, 20.869], [0.188, 1.714, 22.679], [0.187, 8.715, 22.682], [5.923, 8.828, 17.302], [2.188, 6.932, 17.007], [8.486, 3.264, 18.604], [4.41, 1.668, 18.785], [4.501, 5.209, 18.887], [3.034, 10.465, 20.671], [5.435, 8.713, 22.684], [9.752, 9.106, 18.057], [9.539, 3.464, 22.259], [4.208, 9.146, 14.808], [1.62, 5.218, 21.157], [1.907, 1.754, 19.049], [10.1, 3.832, 17.466], [4.932, 3.509, 17.126], [1.624, 1.716, 21.156], [0.503, 6.967, 20.866], [7.435, 2.927, 16.78], [6.874, 1.714, 21.164], [4.512, 10.412, 17.001], [9.685, 1.609, 18.773], [0.86, 8.565, 17.157], [5.967, 5.178, 17.382], [5.759, 3.465, 20.872], [7.523, 5.124, 15.64], [1.623, 8.717, 21.155], [0.508, 10.466, 20.866], [0.186, 5.216, 22.682], [5.432, 5.216, 22.685], [1.904, 8.675, 18.962], [3.385, 3.474, 18.624], [9.537, 6.965, 22.259], [8.285, 10.458, 20.679], [1.897, 5.208, 18.903], [1.216, 1.718, 15.226], [2.146, 3.395, 17.042], [8.423, 10.436, 18.469], [3.032, 3.467, 20.675], [9.542, 10.462, 22.258], [8.245, 5.217, 22.633], [8.248, 1.717, 22.634], [2.932, 0.06, 15.155], [2.992, 5.22, 22.628], [10.192, 6.739, 16.42], [7.28, 4.964, 18.819], [6.872, 8.715, 21.162], [3.027, 6.974, 20.673], [0.506, 3.467, 20.867], [2.995, 1.717, 22.628], [4.284, 6.966, 22.257], [5.436, 1.714, 22.685], [3.435, 6.952, 18.612], [1.887, 0.054, 17.132], [8.245, 8.714, 22.635], [5.721, 1.596, 17.235], [5.054, 6.919, 17.124], [4.136, 4.069, 14.635], [2.389, 0.328, 13.234], [4.819, 8.003, 13.071], [1.548, 5.006, 14.861], [1.036, 7.37, 13.85], [4.538, 1.534, 15.081], [7.326, 7.921, 16.087], [9.267, 7.217, 13.907], [10.047, 1.379, 14.713], [8.519, 6.807, 15.407]]}, "structure_after_r2SCAN": {"cell_angstrom": [10.5, 10.5, 28.0], "elements": "O Si Si Si O O O Si O O O Si Si O Si O Si Si Si O Si O O Si O O O Si Si O O O O O Si O O Si O O Si O O O O Si O O Si O O O O Si O Si O O O Si Si O O Si O O O O O O O O Hf O O Hf O O O O Hf O O Hf Hf O Hf O O O Hf O Hf O O O O O Hf O Hf O O O Hf O O Hf O O Hf Hf O O Hf O O O O Hf Hf O O O O Hf O Hf O O Hf O O O Hf O O O Hf O Hf O O Hf O O O Pr O Pr O O O Ti Ti", "tags": "11100011111001000110111001011001110001011000001100101011000001110010000121212211121221122211111221212111221211112122221122111122221211222222112111111111111", "positions_angstrom": [[6.63, 3.001, 14.272], [4.226, 3.899, 11.632], [6.398, 7.396, 9.28], [1.159, 3.825, 6.104], [6.919, 7.622, 6.119], [6.469, 1.469, 6.341], [9.996, 4.22, 10.054], [8.768, 3.61, 10.958], [9.786, 0.267, 13.118], [7.702, 0.552, 11.36], [4.105, 9.982, 11.454], [8.874, 3.632, 6.429], [10.361, 4.846, 8.604], [4.766, 2.588, 12.458], [3.841, 4.795, 5.908], [1.033, 4.197, 7.69], [7.846, 0.888, 7.018], [7.166, 1.256, 9.987], [4.747, 9.975, 9.972], [4.77, 3.497, 5.508], [6.836, 5.749, 11.83], [9.953, 0.731, 10.333], [3.378, 6.41, 13.872], [8.081, 8.376, 7.003], [1.217, 0.791, 8.34], [8.07, 4.714, 11.896], [1.856, 8.238, 7.521], [7.83, 3.475, 15.25], [0.573, 10.438, 9.536], [8.982, 2.022, 6.722], [10.392, 9.069, 8.973], [5.347, 5.052, 11.798], [5.512, 8.524, 10.062], [7.145, -0.013, 16.907], [2.26, 1.358, 7.238], [3.602, 4.779, 7.507], [3.718, 9.927, 8.731], [9.244, 0.934, 11.774], [2.317, 4.683, 5.315], [7.595, 2.832, 10.099], [5.041, 2.71, 14.08], [7.567, 8.204, 8.563], [1.594, 2.268, 6.089], [10.159, 4.002, 5.478], [4.715, 6.122, 5.586], [6.066, 3.047, 6.392], [2.847, 4.343, 12.394], [5.602, 0.838, 9.867], [0.318, 7.854, 7.997], [0.245, 6.421, 8.77], [2.344, 8.305, 12.248], [8.157, 9.908, 6.462], [9.248, 3.03, 14.68], [4.162, 3.597, 8.449], [9.406, 2.539, 11.976], [2.99, 4.866, 13.966], [7.372, 3.883, 5.867], [3.384, 2.216, 8.05], [7.768, 0.681, 8.604], [3.17, 9.232, 7.355], [5.41, 7.195, 6.596], [3.986, 3.758, 10.038], [6.985, 6.372, 10.328], [2.524, 9.866, 11.945], [5.585, 6.609, 8.111], [2.811, 0.039, 6.461], [1.709, 10.228, 10.629], [9.612, 7.793, 6.876], [8.996, 4.578, 7.752], [4.389, 8.449, 6.664], [5.712, 3.369, 7.963], [6.756, 6.82, 12.98], [4.391, 10.365, 22.212], [9.731, 0.783, 16.242], [5.864, 10.366, 20.827], [3.344, 10.346, 18.601], [3.099, 8.623, 22.584], [8.384, 6.864, 20.633], [7.156, 1.665, 18.929], [7.131, 8.837, 18.902], [0.806, 1.8, 17.32], [8.387, 3.365, 20.634], [1.417, 9.017, 15.211], [4.391, 3.366, 22.215], [6.975, 5.118, 21.119], [4.506, 8.642, 18.762], [1.165, 5.079, 16.902], [5.858, 6.867, 20.825], [0.292, 1.615, 22.635], [0.292, 8.617, 22.638], [6.009, 8.751, 17.251], [2.287, 6.842, 16.963], [8.579, 3.168, 18.568], [4.507, 1.583, 18.743], [4.591, 5.13, 18.858], [3.138, 10.367, 20.626], [5.539, 8.614, 22.64], [9.846, 9.054, 17.975], [9.643, 3.365, 22.215], [4.317, 9.12, 14.72], [1.725, 5.12, 21.113], [2.001, 1.675, 19.0], [10.188, 3.768, 17.45], [5.031, 3.438, 17.09], [1.728, 1.618, 21.112], [0.607, 6.869, 20.822], [7.54, 2.833, 16.736], [6.978, 1.616, 21.12], [4.59, 10.341, 16.948], [9.772, 1.513, 18.702], [0.959, 8.488, 17.114], [6.055, 5.106, 17.372], [5.863, 3.367, 20.828], [7.601, 5.066, 15.65], [1.728, 8.618, 21.111], [0.612, 10.368, 20.822], [0.29, 5.117, 22.638], [5.537, 5.117, 22.641], [1.997, 8.59, 18.916], [3.484, 3.391, 18.583], [9.641, 6.866, 22.215], [8.389, 10.36, 20.634], [1.99, 5.124, 18.869], [1.326, 1.701, 15.197], [2.244, 3.329, 17.004], [8.495, 10.343, 18.441], [3.136, 3.368, 20.631], [9.646, 10.364, 22.214], [8.35, 5.118, 22.588], [8.352, 1.618, 22.59], [3.026, -0.007, 15.118], [3.096, 5.122, 22.584], [10.313, 6.69, 16.365], [7.371, 4.863, 18.793], [6.977, 8.616, 21.118], [3.132, 6.876, 20.629], [0.611, 3.368, 20.822], [3.1, 1.619, 22.584], [4.388, 6.868, 22.213], [5.54, 1.616, 22.641], [3.53, 6.877, 18.569], [1.968, -0.016, 17.088], [8.35, 8.616, 22.591], [5.812, 1.516, 17.194], [5.14, 6.838, 17.088], [4.207, 4.014, 14.589], [2.428, 0.307, 13.222], [4.77, 7.926, 12.944], [1.601, 4.924, 14.828], [1.076, 7.256, 13.868], [4.644, 1.481, 15.038], [7.431, 7.862, 16.065], [9.301, 7.067, 13.87], [10.162, 1.376, 14.644], [8.619, 6.732, 15.415]]}, "notes_on_the_results": {"known_limit": "Where our DFT code holds a lanthanide's 4f shell in the core, it uses pslibrary's PAW files with an added f projector. That projector was set by agreement with VASP, so a repeat in VASP isn't wholly independent. "}, "run_times": ["melt and quench of 2 cells with the learned potential PET-MAD, 64 runs (155 atoms): 2,982 to 7,378 s each on 4 vCPUs (AMD EPYC, Intel Xeon).", "r²SCAN relaxation in our DFT code, 128 runs (155 atoms): 131 to 1,157 s each on 16 vCPUs (AMD EPYC, Intel Xeon).", "HSE06 single point in our DFT code, 4 runs (155 atoms): 582 to 663 s each on 16 vCPUs (AMD EPYC)."]}